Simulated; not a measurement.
{"formula": "Ba6MgIn2", "space_group": "C2/m", "property": "plasma frequency and Fermi velocity", "method": {"name": "r²SCAN", "program": "The DFT code and BoltzTraP2 26.3.1", "known_error": "In our tests on 28 metals, its plasma frequencies missed the measured ones by 13% in the median and were mostly too high, most of all in the magnets Fe and FeSn, at 1.7 and 2.6 times the measured."}, "notes": ["BoltzTraP2 interpolated the bands from 1018 irreducible k-points. The sums over the Fermi surface are at 300 K, without spin–orbit coupling. The plasma frequency is Drude's, unscreened. All electrons are taken to have one mean free path λ, which isn't calculated. Correlations that make electrons heavier are left out.", "These are the figures of the magnetic order that is given, and can change much with that order."], "caution": "The crystal's structure or ground state is in some doubt; see the notes after the results.", "structure": {"cell": {"a": 9.288, "b": 10.819, "c": 9.309, "beta": 111.43}, "sites": [["Ba", "4i", 0.1875, 0, 0.454], ["Ba", "8j", 0.0618, 0.3112, 0.8084], ["Mg", "2a", 0, 0, 0], ["In", "4i", 0.2217, 0, 0.8419]], "relaxed_in": "r²SCAN", "starting_structure": "a calculated one from the Alexandria database"}, "values": {"plasma_frequency_eV": 1.26, "rms_fermi_velocity_1e5_m_per_s": 2.69, "resistivity_times_mean_free_path_1e-16_ohm_m2": 89.8, "lowest_plasma_frequency_eV": 1.06, "highest_plasma_frequency_eV": 1.42, "resistivity_times_mean_free_path_along_best_axis_1e-16_ohm_m2": 72.2, "resistivity_times_mean_free_path_along_worst_axis_1e-16_ohm_m2": 123, "spin_polarisation_of_current_percent": 75}, "ground_state": {"method": "r²SCAN", "program": "dft", "energy_above_hull_meV_per_atom": 41, "magnetic_order": "ferromagnetic", "kind_of_order_is_decided_in_this_method": false}, "notes_on_the_results": {"notes": ["The plasma frequency is 1.42 eV at 7° from c, 1.26 along b and 1.06 at 7° from the normal to the bc plane, with a root mean square of 1.26.", "The resistivity times λ is 72.2 × 10⁻¹⁶ Ω m² at 8° from c, 87.7 along b and 123 at 8° from the normal to the bc plane, with a harmonic mean of 89.8.", "The mean plasma frequency is 1.18 eV for the majority spin and 0.44 eV for the minority spin, which add in squares. In these sums the two spins have 0.31 and 0.09 states per eV and atom, with root-mean-square velocities of 2.86 and 2.01 × 10⁵ m/s. With one relaxation time, the current's spin polarisation is 75%, in favour of the majority spin.", "The remaining notes are on the crystal's structure and ground state.", "DFT often gives a metal weak moments that the real one lacks, so this one's may not be real."]}, "run_times": {"this_property": ["r²SCAN single point with band energies, 7 runs (9 atoms, 245 k-points, spin-polarised): from 36 s (bands at 149 k-points) to 90 s (bands at 1,018 k-points) on 16 vCPUs (AMD EPYC), summing to 7.1 min.", "BoltzTraP2, band interpolation and Boltzmann transport, 4 runs (9 atoms): from 4 s (14 bands, 54 irreducible k-points) to 10 s (15 bands, 1,018 irreducible k-points) on 4 vCPUs (AMD EPYC), summing to 24 s.", "Together these used 1.9 vCPU-hours."]}}